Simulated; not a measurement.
{"formula": "C12H24Cl2CuMn2N4O8", "space_group": "P-1", "property": "magnetic ground state among collinear orders", "method": {"name": "r²SCAN+rVV10", "program": "dft", "known_error": "On insulators without a U in our tests, it told rightly whether a magnet has a net moment or is an antiferromagnet in 124 of 135, missed measured ordered moments by 0.4 μB on average, and gave an order to 9 of 22 that really have none. Its competing phases and elements may have used one too. Put on one zero, their energies agreed within 0.13 meV per atom in nine of ten, but about one magnetic run in fifty ended in another state."}, "notes": ["The moments are spins alone, and a site's is that within a sphere whose radius is about 0.4 of its atom's shortest bond.", "A label such as N1 counts that element's sites, in the structure's order.", "Without a U, the gap in r²SCAN+rVV10 of a compound with moments on an open d shell can be several times too narrow."], "caution": "Some of these results are doubtful; see the notes after them.", "structure": {"cell": {"a": 6.536, "b": 8.215, "c": 10.777, "alpha": 110.88, "beta": 95.15, "gamma": 107.15}, "sites": [["N", "2i", 0.1315, 0.9479, 0.1514], ["N", "2i", 0.2323, 0.2529, 0.0599], ["H", "2i", 0.0399, 0.7133, 0.2069], ["H", "2i", 0.1016, 0.6721, 0.0439], ["H", "2i", 0.1089, 0.0298, 0.2427], ["H", "2i", 0.173, 0.0597, 0.5997], ["H", "2i", 0.2071, 0.3467, 0.1448], ["H", "2i", 0.2965, 0.9822, 0.1573], ["H", "2i", 0.302, 0.4567, 0.9736], ["H", "2i", 0.2937, 0.2307, 0.8698], ["H", "2i", 0.3114, 0.0411, 0.4663], ["H", "2i", 0.3828, 0.2452, 0.0845], ["H", "2i", 0.4369, 0.8568, 0.3092], ["H", "2i", 0.494, 0.3447, 0.7561], ["Cu", "1a", 0, 0, 0], ["Mn", "2i", 0.1134, 0.6405, 0.6374], ["C", "2i", 0.0234, 0.7478, 0.1183], ["C", "2i", 0.1995, 0.2714, 0.5274], ["C", "2i", 0.2169, 0.3075, 0.9441], ["C", "2i", 0.2936, 0.1404, 0.5598], ["C", "2i", 0.3097, 0.6561, 0.3903], ["C", "2i", 0.4895, 0.757, 0.3368], ["O", "2i", 0.0847, 0.2157, 0.409], ["O", "2i", 0.1589, 0.5104, 0.3049], ["O", "2i", 0.2348, 0.4272, 0.6218], ["O", "2i", 0.3176, 0.7244, 0.5159], ["Cl", "2i", 0.3139, 0.867, 0.8554]], "relaxed_in": "r²SCAN+rVV10", "starting_structure": "a measured one from the Crystallography Open Database"}, "values": {"magnetic_order": "ferrimagnetic", "kind_of_order_is_decided_in_this_method": false, "net_moment_μB_per_formula_unit": 1.0, "magnetisation_T": 0.023, "site_moments_μB": {"N1": 0.03, "N2": 0.03, "Cu": 0.63, "Mn": [4.05, -4.05], "Cl": [0.04, -0.04]}, "list_of_orders": [{"order": "spins opposed in all of the Mn–Mn pairs at 3.11 Å, all of the Cu–Mn pairs at 4.22 Å and all at 7.48 Å", "energy_meV_per_magnetic_atom": -31}, {"order": "spins opposed in all of the Mn–Mn pairs at 3.11 Å, all of the Cu–Mn pairs at 4.22 Å and none at 7.48 Å", "energy_meV_per_magnetic_atom": -30}, {"order": "the ground state's order (spins opposed in all of the Mn–Mn pairs at 3.11 Å, half of the Cu–Mn pairs at 4.22 Å and half at 7.48 Å)", "energy_meV_per_magnetic_atom": -30}, {"order": "Cu opposed to Mn (spins opposed in none of the Mn–Mn pairs at 3.11 Å, all of the Cu–Mn pairs at 4.22 Å and all at 7.48 Å)", "energy_meV_per_magnetic_atom": -0.3}, {"order": "parallel spins", "energy_meV_per_magnetic_atom": 0}]}, "ground_state": {"method": "r²SCAN+rVV10", "program": "dft", "energy_above_hull_meV_per_atom": 115}, "notes_on_the_results": {"notes": ["By their coarse meshes of k-points, the list's energies can be several meV off.", "The magnetic order is undecided, since the lowest states are too close to rank with confidence. One of them has opposed spins and no net moment, and the values are for another. Spins are opposed in all of the Mn–Mn pairs at 2.94 Å.", "No state is clearly lower than this one, of those found from 24 collinear starts. The list's distances and energies, per Cu or Mn atom, are from rougher runs with fewer k-points, on the structure relaxed from parallel spins. With the two compared states relaxed and with the full k-points, this state lies 41 meV per Cu or Mn atom below parallel spins. The list leaves out further states, from −30 up."]}}